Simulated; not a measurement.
{"material": "amorphous Ga₀.₈Nb₀.₂O₁.₇ on monolayer MoS₂", "family": "amorphous insulators on monolayer channels", "design": {"channel": "MoS2", "host": "Ga", "guest": "Nb", "share": 0.2, "nitrogen": 0}, "what": "one cell of amorphous Ga₀.₈Nb₀.₂O₁.₇", "formula": "Ga35Nb9O75", "method": "Quenched from the melt with the learned potential PET-MAD, which also gave the vibrations, and relaxed with its cell in r²SCAN (our DFT code). The gap with vibrations is from one snapshot, so its difference from the gap at rest is noisy. A gap is at Γ. It passes over one filled level for every 20 anions, and up to as many empty ones that are spread over fewer than ten atoms. The optical permittivity is from r²SCAN in VASP.", "check_against_measurements": {"summary": "This method failed its check, against 20 barriers for holes by photoemission on MoS₂ and WS₂ of one or more layers. A change of insulator was 1.31 eV off (root mean square), where 0.5 was allowed and predicting no change gives 1.28. The values were 1.0 eV off, and the worst, one each of TiO₂ and ZnO, 2.5 eV. Three changes of channel on silica were 0.95 eV off, against 0.57. Six conduction edges by internal photoemission were from 0.4 eV too low to 1.4 eV too high. These figures are from before hydrogen was tethered to the anions in the melt. The channel's gap, which the barrier for electrons subtracts, is unchecked, as are the density, the permittivity and the bonds.", "properties": {}}, "caveats": ["By our own rule, a cell is partly crystallised if its cations' strongest Bragg peak is over half a perfect crystal's. Glassy ones have 0.15 to 0.4 of it, and some lie between.", "The hybrid's gaps of these glasses can miss those of real films by about 2 eV either way. Silica's is 9.9 eV against a measured 8.9 (Afanas'ev and Stesmans, 2000)."], "quench_ps": 13.8, "partly_crystallised": false, "density_g_cm3": 4.512, "optical_permittivity_zz": 3.398, "gap_ev": {"r2scan": 3.461, "hse06": 4.576, "dielectric_dependent_pbe0": 5.757, "dielectric_dependent_pbe0_with_vibrations": 5.603}, "cations": {"Ga": {"anions_around": 4.457, "median_bond_angstrom": 1.888}, "Nb": {"anions_around": 5.222, "median_bond_angstrom": 1.931}}, "largest_force_left_ev_angstrom": 0.073, "structure_from_learned_potential": {"lattice_angstrom": [[11.881, 0.0, 0.0], [0.0, 11.881, 0.0], [0.0, 0.0, 11.881]], "sites_fractional": [["O", 0.0236, 0.1016, 0.0729], ["O", 0.4603, 0.0666, 0.1181], ["O", 0.4195, 0.6559, 0.6164], ["O", 0.6073, 0.3034, 0.0968], ["Ga", 0.779, 0.5223, 0.513], ["O", 0.2155, 0.1541, 0.5035], ["Ga", 0.4998, 0.6769, 0.3617], ["O", 0.5928, 0.6704, 0.2309], ["Ga", 0.9894, 0.4741, 0.9912], ["O", 0.2694, 0.1453, 0.0319], ["O", 0.9048, 0.4377, 0.5667], ["O", 0.3533, 0.7108, 0.3456], ["Ga", 0.3872, 0.5383, 0.7106], ["O", 0.2427, 0.9064, 0.1598], ["Ga", 0.7319, 0.9929, 0.973], ["O", 0.2045, 0.9855, 0.7201], ["Ga", 0.5242, 0.1999, 0.1728], ["Ga", 0.705, 0.8693, 0.4593], ["Ga", 0.1326, 0.6289, 0.8092], ["Ga", 0.3331, 0.83, 0.2607], ["Nb", 0.9466, 0.1154, 0.706], ["O", 0.8707, 0.2501, 0.194], ["Nb", 0.5276, 0.7635, 0.6446], ["Ga", 0.3064, 0.0497, 0.1439], ["O", 0.3025, 0.2525, 0.7076], ["Ga", 0.441, 0.3851, 0.0389], ["Nb", 0.9322, 0.8408, 0.1556], ["O", 0.8166, 0.3981, 0.003], ["Ga", 0.6001, 0.408, 0.6904], ["O", 0.6462, 0.9379, 0.089], ["O", 0.2754, 0.9324, 0.9306], ["Ga", 0.6379, 0.5785, 0.8474], ["O", 0.5915, 0.109, 0.2805], ["O", 0.9855, 0.0292, 0.8442], ["O", 0.2842, 0.133, 0.2801], ["O", 0.9712, 0.4864, 0.1498], ["Ga", 0.008, 0.3317, 0.1914], ["Ga", 0.9351, 0.5329, 0.6924], ["O", 0.6379, 0.6347, 0.9887], ["O", 0.4283, 0.4201, 0.6128], ["O", 0.4063, 0.9571, 0.3205], ["O", 0.6258, 0.6963, 0.742], ["Ga", 0.2084, 0.8197, 0.0207], ["Ga", 0.1904, 0.2811, 0.0217], ["O", 0.5788, 0.7567, 0.4852], ["O", 0.8736, 0.9708, 0.2219], ["O", 0.0365, 0.2291, 0.6514], ["O", 0.5525, 0.9293, 0.6685], ["O", 0.8307, 0.6308, 0.622], ["O", 0.1486, 0.1964, 0.8743], ["O", 0.0023, 0.0001, 0.6163], ["Ga", 0.506, 0.9309, 0.832], ["Nb", 0.3138, 0.0622, 0.4266], ["O", 0.4138, 0.0688, 0.8268], ["O", 0.4434, 0.1018, 0.498], ["O", 0.6764, 0.0237, 0.5003], ["O", 0.166, 0.4022, 0.5415], ["O", 0.8393, 0.715, 0.1683], ["O", 0.2828, 0.569, 0.8165], ["O", 0.0355, 0.3232, 0.0166], ["Nb", 0.4364, 0.2205, 0.7786], ["Ga", 0.0052, 0.1715, 0.9383], ["O", 0.4427, 0.5417, 0.0316], ["O", 0.6538, 0.9919, 0.841], ["Nb", 0.1365, 0.9033, 0.593], ["O", 0.5151, 0.498, 0.7928], ["Ga", 0.8296, 0.3653, 0.8541], ["O", 0.2036, 0.7798, 0.6499], ["O", 0.9367, 0.7813, 0.7888], ["O", 0.6425, 0.4666, 0.5549], ["O", 0.0708, 0.593, 0.6789], ["O", 0.8538, 0.9021, 0.9987], ["O", 0.2258, 0.9292, 0.4643], ["O", 0.4107, 0.3072, 0.1735], ["O", 0.5044, 0.5244, 0.3818], ["O", 0.1123, 0.5654, 0.9567], ["Ga", 0.587, 0.1283, 0.4366], ["Ga", 0.7369, 0.6842, 0.2806], ["Ga", 0.9253, 0.5173, 0.2926], ["Ga", 0.758, 0.2842, 0.0842], ["O", 0.583, 0.2817, 0.4349], ["O", 0.7952, 0.1128, 0.6728], ["Ga", 0.9711, 0.8792, 0.8977], ["Ga", 0.2761, 0.5574, 0.9791], ["O", 0.8945, 0.2271, 0.8404], ["Ga", 0.2464, 0.0757, 0.8842], ["O", 0.937, 0.4772, 0.8378], ["Ga", 0.9701, 0.7417, 0.4072], ["O", 0.1619, 0.3081, 0.1862], ["O", 0.647, 0.8856, 0.3154], ["O", 0.0486, 0.836, 0.0368], ["Ga", 0.8906, 0.101, 0.1446], ["Nb", 0.5556, 0.9509, 0.2103], ["O", 0.7207, 0.4522, 0.7852], ["Ga", 0.2638, 0.8495, 0.786], ["O", 0.1596, 0.7698, 0.8681], ["O", 0.0257, 0.8026, 0.2766], ["Nb", 0.4806, 0.398, 0.4624], ["O", 0.3496, 0.3405, 0.3969], ["O", 0.9878, 0.3815, 0.3442], ["O", 0.7639, 0.8646, 0.6094], ["O", 0.8112, 0.7643, 0.3978], ["Ga", 0.1812, 0.2667, 0.6058], ["O", 0.0085, 0.5917, 0.4025], ["O", 0.0034, 0.8037, 0.5425], ["O", 0.4628, 0.8223, 0.1618], ["Ga", 0.6935, 0.9974, 0.664], ["O", 0.3094, 0.6994, 0.0441], ["Ga", 0.0381, 0.4445, 0.4798], ["Ga", 0.2872, 0.2921, 0.2683], ["O", 0.5692, 0.2548, 0.7024], ["O", 0.4114, 0.8224, 0.7594], ["O", 0.4549, 0.295, 0.9107], ["Nb", 0.5046, 0.6988, 0.0525], ["O", 0.7818, 0.5436, 0.3518], ["O", 0.7746, 0.1298, 0.0388], ["O", 0.5066, 0.8086, 0.9472], ["O", 0.283, 0.4036, 0.0073], ["Ga", 0.8841, 0.7769, 0.6479]]}, "structure_after_r2scan": {"lattice_angstrom": [[11.834, 0.413, -0.2], [0.413, 11.976, 0.051], [-0.2, 0.051, 11.64]], "sites_fractional": [["O", 0.0416, 0.088, 0.0714], ["O", 0.4368, 0.0714, 0.1219], ["O", 0.4348, 0.6541, 0.6113], ["O", 0.5831, 0.2924, 0.1045], ["Ga", 0.7656, 0.5299, 0.5098], ["O", 0.2023, 0.1678, 0.4825], ["Ga", 0.5032, 0.6707, 0.3614], ["O", 0.5895, 0.6755, 0.2215], ["Ga", 0.0265, 0.4895, 0.9816], ["O", 0.2334, 0.1786, 0.033], ["O", 0.8943, 0.4347, 0.5587], ["O", 0.3566, 0.7186, 0.3447], ["Ga", 0.4003, 0.5447, 0.7133], ["O", 0.2377, 0.9224, 0.161], ["Ga", 0.7409, 0.9811, 0.9731], ["O", 0.2352, 0.9635, 0.7016], ["Ga", 0.4914, 0.203, 0.1845], ["Ga", 0.7056, 0.8756, 0.4706], ["Ga", 0.124, 0.653, 0.78], ["Ga", 0.3364, 0.8391, 0.2585], ["Nb", 0.9579, 0.1133, 0.7344], ["O", 0.8705, 0.2503, 0.1675], ["Nb", 0.5445, 0.7522, 0.6462], ["Ga", 0.2787, 0.068, 0.1359], ["O", 0.2873, 0.2546, 0.6977], ["Ga", 0.4452, 0.3904, 0.0377], ["Nb", 0.9404, 0.8369, 0.1611], ["O", 0.7526, 0.3863, 0.9828], ["Ga", 0.6129, 0.3986, 0.6892], ["O", 0.6466, 0.9477, 0.0892], ["O", 0.2958, 0.9357, 0.9308], ["Ga", 0.6567, 0.5553, 0.8567], ["O", 0.572, 0.1077, 0.2895], ["O", 0.9799, 0.9838, 0.8277], ["O", 0.2766, 0.1338, 0.2853], ["O", 0.9559, 0.4993, 0.1236], ["Ga", 0.9874, 0.3487, 0.1837], ["Ga", 0.9342, 0.5146, 0.6934], ["O", 0.6491, 0.6241, 0.9946], ["O", 0.4237, 0.4215, 0.6163], ["O", 0.4105, 0.954, 0.3348], ["O", 0.6411, 0.6791, 0.75], ["Ga", 0.2197, 0.8358, 0.0228], ["Ga", 0.2294, 0.32, 0.1021], ["O", 0.5944, 0.7451, 0.4827], ["O", 0.8799, 0.9743, 0.2073], ["O", 0.0152, 0.2358, 0.6506], ["O", 0.5592, 0.9152, 0.6674], ["O", 0.8325, 0.6267, 0.6209], ["O", 0.131, 0.1424, 0.8259], ["O", 0.0294, 0.0176, 0.6082], ["Ga", 0.51, 0.9238, 0.8306], ["Nb", 0.315, 0.0528, 0.4253], ["O", 0.4176, 0.0731, 0.8128], ["O", 0.4349, 0.1042, 0.5093], ["O", 0.6747, 0.0253, 0.5131], ["O", 0.1401, 0.3735, 0.4912], ["O", 0.8492, 0.7089, 0.1908], ["O", 0.2926, 0.5994, 0.8091], ["O", 0.066, 0.3376, 0.0275], ["Nb", 0.4307, 0.2281, 0.7674], ["Ga", 0.0736, 0.1904, 0.9632], ["O", 0.4536, 0.5452, 0.0224], ["O", 0.6538, 0.9882, 0.8411], ["Nb", 0.1327, 0.8998, 0.587], ["O", 0.5306, 0.4883, 0.7966], ["Ga", 0.8433, 0.3551, 0.8658], ["O", 0.1892, 0.7612, 0.664], ["O", 0.9639, 0.7379, 0.7922], ["O", 0.6342, 0.4704, 0.5523], ["O", 0.0754, 0.5546, 0.674], ["O", 0.8597, 0.8761, 0.9935], ["O", 0.2206, 0.93, 0.4599], ["O", 0.3819, 0.3144, 0.1643], ["O", 0.4985, 0.5201, 0.3672], ["O", 0.1205, 0.5926, 0.9409], ["Ga", 0.5755, 0.1306, 0.4478], ["Ga", 0.7247, 0.723, 0.2903], ["Ga", 0.8983, 0.5544, 0.2625], ["Ga", 0.7328, 0.2696, 0.0734], ["O", 0.5846, 0.2803, 0.447], ["O", 0.8066, 0.1014, 0.6956], ["Ga", 0.9904, 0.8479, 0.8998], ["Ga", 0.2833, 0.5788, 0.9712], ["O", 0.9264, 0.221, 0.8682], ["Ga", 0.2578, 0.0528, 0.8332], ["O", 0.9415, 0.4676, 0.8482], ["Ga", 0.9742, 0.743, 0.4118], ["O", 0.1426, 0.326, 0.2354], ["O", 0.6466, 0.8768, 0.3152], ["O", 0.0602, 0.8227, 0.0543], ["Ga", 0.9032, 0.1022, 0.1245], ["Nb", 0.5489, 0.9572, 0.2034], ["O", 0.7442, 0.4433, 0.7654], ["Ga", 0.2769, 0.8241, 0.784], ["O", 0.1582, 0.7909, 0.8743], ["O", 0.0372, 0.8072, 0.2883], ["Nb", 0.4789, 0.4021, 0.4628], ["O", 0.3552, 0.3392, 0.3979], ["O", 0.9344, 0.4055, 0.3222], ["O", 0.77, 0.8615, 0.6258], ["O", 0.821, 0.786, 0.4057], ["Ga", 0.1552, 0.2592, 0.6066], ["O", 0.0019, 0.5949, 0.3847], ["O", 0.0029, 0.8034, 0.5518], ["O", 0.4613, 0.8378, 0.1579], ["Ga", 0.6984, 0.9951, 0.6806], ["O", 0.3235, 0.7114, 0.0451], ["Ga", 0.0072, 0.4504, 0.4557], ["Ga", 0.2152, 0.2885, 0.3732], ["O", 0.5701, 0.2523, 0.7032], ["O", 0.4253, 0.8109, 0.7605], ["O", 0.4391, 0.3012, 0.9012], ["Nb", 0.5159, 0.6948, 0.0548], ["O", 0.7654, 0.5761, 0.3555], ["O", 0.7727, 0.1205, 0.0277], ["O", 0.5242, 0.8102, 0.9524], ["O", 0.2804, 0.4307, 0.0118], ["Ga", 0.8889, 0.7617, 0.6543]]}, "run_times": ["r²SCAN and HSE06 on the channel in our DFT code, 2 runs (3 to 12 atoms): 8 to 30 s each on 16 vCPUs (AMD EPYC, Intel Xeon).", "melt, quench and vibrations of the glass with PET-MAD, 6 runs (119 atoms): 2,538 to 2,994 s each on 4 vCPUs (AMD EPYC).", "r²SCAN relaxation of the glass in our DFT code, 6 runs (119 atoms): 226 to 784 s each on 16 vCPUs (AMD EPYC).", "levels of the glass in our DFT code, once with HSE06 and twice with dielectric-dependent PBE0, 6 runs (119 atoms): 378 to 863 s each on 16 vCPUs (AMD EPYC, Intel Xeon).", "melt and quench of the film with PET-MAD, 16 runs (147 atoms): 2,465 to 3,676 s each on 4 vCPUs (AMD EPYC).", "relaxation of the sheet on the film with PET-MAD and D3, 16 runs (183 atoms): 520 to 2,591 s each on 4 vCPUs (AMD EPYC).", "r²SCAN+rVV10 relaxation of the stack in our DFT code, 16 runs (183 atoms): 68 to 281 s each on 16 vCPUs (AMD EPYC, Intel Xeon)."]}